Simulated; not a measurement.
{"material": "amorphous Al₀.₉Sn₀.₁O₁.₅₅ on GaN", "family": "amorphous insulators on GaN and silicon carbide", "design": {"channel": "GaN", "host": "Al", "guest": "Sn", "share": 0.1, "nitrogen": 0}, "what": "band alignment of amorphous Al₀.₉Sn₀.₁O₁.₅₅ on GaN(0001)", "method": "The line-up is the mean of 10 stacks in r²SCAN, and the insulator's edges are the median of 6 vibrating cells in dielectric-dependent PBE0. All were quenched with the learned potential PET-MAD. The channel's edges are HSE06's, with spin–orbit coupling. The code is our DFT code, but for the channel's lattice and spin–orbit shift and the permittivity, which are VASP's. The interfaces are abrupt, with no interlayer. A stack has a gap if r²SCAN gives it over 0.3 eV at its one k-point. The others are averaged in, and the barriers are unsound if they are the majority. VASP is version 6.6.1, in our patched build r9 for the channel, and our patched build r10 for the permittivity. Stacks and cells of the glass are tested by their structures, with limits of our own, and those that fail are left out of the means. A stack fails if no chain of bonds leads through its insulator, if it holds a molecule of N₂, or if it partly crystallised. A cell of the glass fails for either of the last two reasons, and also counts as partly crystallised if neighbouring cations' bond-order vectors q₆ overlap by over 0.5 on average. One with a bond between two anions is also run in r²SCAN on 2×2×2 k-points, and fails unless it has a gap of at least 0.5 eV there. Any that fail several tests are counted under only one. The method's own check against measurements was made without these tests. In 1 of the 6 cells of the glass that count, the relaxation stopped with a force of over 0.1 eV/Å left. The largest is 0.50 eV/Å. In 1 of the 6 cells of the glass that count, the conduction edge passes over a different number of empty levels in the snapshot than at rest, so its shift with the vibrations is partly a change of level. PET-MAD gives forces in two ways, as the gradient of its energy and by a quicker direct prediction, which needn't agree with it. The glass alone was quenched with the gradient. The stacks, and the glasses in the method's own check against measurements, were quenched with the direct forces. On average, the middles of the stacks' films are 92% as dense as the glass. The optical permittivity is from r²SCAN in VASP.", "check_against_measurements": {"summary": "Barriers for holes were compared with 18 photoemission values from three groups, mostly of simple oxides on GaN. A change of insulator within one group's values was 0.63 eV off, against 1.03 eV for predicting no change, but among the metal oxides alone it was hardly better than predicting no change. Barriers for electrons failed the same check (1.6 eV off, no better than no change), and oxynitrides, the interface's own dipole and the other properties are unchecked.", "properties": {"barrier for holes": {"bar": "missed, with an error in a change of 0.63 eV, where 0.5 was allowed and predicting no change gives 1.03", "least_change_taken_as_resolved": "0.65 eV"}}, "failed": {"barrier for electrons": "an error in a change of 1.63 eV, against a bar of 0.50 and 1.60 for predicting no change"}}, "known_limit": "Against 12 measured cases on GaN and SiC, ten of this method's conduction edges were within about 0.8 eV, as often high as low. MgO's was about 3 eV too low, and that of an oxide of Al and Ti 1.5 eV too high. So a change in the barrier for electrons between insulators was no better than predicting none.", "caveats": ["By our own rule, a cell is partly crystallised if its cations' strongest Bragg peak is over half a perfect crystal's. Glassy ones have 0.15 to 0.4 of it, and some lie between.", "The hybrid's gaps of these glasses can miss those of real films by about 2 eV either way. Silica's is 9.9 eV against a measured 8.9 (Afanas'ev and Stesmans, 2000), and MgO's barriers on GaN are 2.3 eV for holes and 0.1 for electrons, against a measured 1.2 and 2.8 (Supardan and colleagues, 2019)."], "against_photoemission": "This very pair wasn't compared. In the check's Al₂O₃ on GaN, the insulator's conduction edge over the channel's valence edge is 0.13 eV above the median of 3 series of measurements (whose values span 0.8 eV), and the barrier for holes is within 0.1 eV of the median of 2 series of measurements (whose values span 0.8 eV). This design may miss by another amount.", "percent_of_stacks_with_a_gap": 100.0, "channel_gap_ev": 3.154, "values": {"electron_barrier_ev": 1.178, "hole_barrier_ev": 1.493, "insulator_gap_ev": 5.825, "density_g_cm3": 3.453, "optical_permittivity": 2.862}, "standard_errors_of_sampling": {"electron_barrier_ev": 0.114, "hole_barrier_ev": 0.112, "insulator_gap_ev": 0.121, "density_g_cm3": 0.108, "optical_permittivity": 0.06}, "tests_of_the_structures": {"stacks": {"calculated": 10, "passed": 10}, "cells_of_the_glass": {"calculated": 6, "passed": 6}}, "definitions": "The barrier for holes is the channel's valence edge less the insulator's, and that for electrons is the insulator's conduction edge less the channel's. By our own rule, the glass's valence edge passes over one filled level for every 20 anions, which in oxides usually puts it 0.2 to 0.7 eV under the highest, and with nitrogen can put it further. Its conduction edge passes over up to as many empty levels that are spread over fewer than ten atoms.", "run_times": ["r²SCAN and HSE06 on the channel's crystal in our DFT code (4 atoms): 11 s on 16 vCPUs (Intel Xeon).", "melt and quench of the insulator on the channel with PET-MAD, 10 runs (307 atoms): 1,553 to 4,521 s each on 16 vCPUs (AMD EPYC).", "r²SCAN relaxation of the stack in our DFT code, 10 runs (397 atoms): 429 to 1,533 s each on 16 vCPUs (AMD EPYC, Intel Xeon).", "melt, quench and vibrations of the glass with PET-MAD, on its energy's gradient, 6 runs (125 atoms): 2,498 to 5,514 s each on 4 vCPUs (AMD EPYC, Intel Xeon).", "r²SCAN relaxation of the glass in our DFT code, 6 runs (125 atoms): 71 to 887 s each on 16 vCPUs (AMD EPYC, Intel Xeon).", "levels of the glass in our DFT code, once with HSE06 and twice with dielectric-dependent PBE0, 6 runs (125 atoms): 195 to 324 s each on 16 vCPUs (AMD EPYC)."]}